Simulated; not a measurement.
{"formula": "Hf4ZrCu", "space_group": "P4/mmm", "property": "plasma frequency and Fermi velocity", "method": {"name": "r²SCAN", "program": "The DFT code and BoltzTraP2 26.3.1", "known_error": "In our tests on 28 metals, its plasma frequencies missed the measured ones by 13% in the median and were mostly too high, most of all in the magnets Fe and FeSn, at 1.7 and 2.6 times the measured."}, "notes": ["BoltzTraP2 interpolated the bands from 1024 irreducible k-points. The sums over the Fermi surface are at 300 K, without spin–orbit coupling. The plasma frequency is Drude's, unscreened. All electrons are taken to have one mean free path λ, which isn't calculated. Correlations that make electrons heavier are left out."], "structure": {"cell": {"a": 3.151, "c": 12.472}, "sites": [["Hf", "2g", 0, 0, 0.3607], ["Hf", "2h", 0.5, 0.5, 0.189], ["Zr", "1a", 0, 0, 0], ["Cu", "1d", 0.5, 0.5, 0.5]], "relaxed_in": "r²SCAN", "starting_structure": "a calculated one from the Alexandria database"}, "values": {"plasma_frequency_eV": 3.66, "rms_fermi_velocity_1e5_m_per_s": 3.34, "resistivity_times_mean_free_path_1e-16_ohm_m2": 13.2, "lowest_plasma_frequency_eV": 3.01, "highest_plasma_frequency_eV": 3.95, "resistivity_times_mean_free_path_along_best_axis_1e-16_ohm_m2": 11.2, "resistivity_times_mean_free_path_along_worst_axis_1e-16_ohm_m2": 20.3}, "ground_state": {"method": "r²SCAN", "program": "dft", "energy_above_hull_meV_per_atom": 51, "magnetic_order": "none"}, "notes_on_the_results": {"notes": ["The plasma frequency is 3.95 eV in the ab plane and 3.01 along c, with a root mean square of 3.66. On their own k-mesh, these sums have 0.95 states per eV and atom at the Fermi level.", "The resistivity times λ is 11.2 × 10⁻¹⁶ Ω m² in the ab plane and 20.3 along c, with a harmonic mean of 13.2."]}, "run_times": {"this_property": ["r²SCAN single point with band energies, 2 runs (6 atoms, 392 k-points): 17 s (bands at 77 k-points) and 27 s (bands at 180 k-points) on 4 vCPUs (AMD EPYC).", "r²SCAN single point with band energies, 5 runs (6 atoms, 392 k-points): from 11 s (bands at 396 k-points) to 16 s (bands at 1,024 k-points) on 16 vCPUs (AMD EPYC), summing to 69 s.", "BoltzTraP2, band interpolation and Boltzmann transport, 4 runs (6 atoms, 8 bands): from 3 s (77 irreducible k-points) to 12 s (1,024 irreducible k-points) on 4 vCPUs (AMD EPYC), summing to 25 s.", "Together these used 23 vCPU-minutes."]}}